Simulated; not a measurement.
{"formula": "ScAl7N8", "space_group": "Cm", "property": "a dopant's or impurity's charge states, levels and formation energy", "of": {"defect": "K on Sc's site"}, "series": ["Guests on Sc's site in ScAl7N8 (Cm)", "K on Sc's site in different crystals"], "results": {"r²SCAN": {"method": {"name": "r²SCAN supercell at one k-point, searched from several starting structures in PBEsol, corrected for its size, and set against HSE06's band edges, with the energies of the states that are stable or nearly so from a larger supercell of 128 atoms", "program": "VASP 6.6.1 for the supercells and the alignment of the band edges, and our DFT code for the host's permittivities, gap in HSE06 and competing phases, with our own scripts for the search, the relaxations and the size correction", "known_error": "As it's run here, against 16 measured levels of s and p elements on a site (12 in Si or Ge), this method was 0.09 eV off on average, or 7% of the gap (34% at worst), where guessing mid-gap is 31% off. That passed our mark. It gave no value for 2 more. The tests of the method as it's run here weren't blind: the calculation, and our rules for which values count, were refined after results on those cases had been seen, though nothing was fitted to them. Localised holes have come out as much as 0.8 eV too deep, which for Zn in Ga₂O₃ was 108% of the measured depth. Formation energies were checked only for 8 interstitial 3d metals in Si, and were 0.43 eV (16%) from measured ones on average, and mostly too low.", "formation_energies": "They are VASP's, all raised by 0.08 eV, which is our DFT code's difference from it on single points at a charge of −2, each with its own elements. That is because VASP's PAW files here are lighter."}, "values": {"host_band_gap_in_HSE06_eV": 5.35, "stable_charges": [0, -1, -2], "further_charges_may_be_stable": true, "transition_levels": [{"charges": "0/-1", "above_valence_band_eV": null, "below_conduction_band_eV": null}, {"charges": "-1/-2", "rests_on": "the carrier's orbital in the distorted cell without it, which avoids self-interaction", "above_valence_band_eV": 2.79, "below_conduction_band_eV": 2.56, "kind": "hole localised at the defect"}], "formation_energy_with_fermi_level_at_valence_band_top_eV": {"0": null, "-1": 8.05, "-2": 10.84}, "formation_energy_with_fermi_level_in_mid_gap_eV": 5.38, "growth_for_these_energies": {"favours_the_defect": "most", "chemical_potentials_from_elements_at_0_K_eV": {"K": 0.0, "Sc": -3.33}, "in_equilibrium_with": ["the phases into which the crystal would decompose, in its place", "elemental K", "N₂ gas at 1000 K and 1 bar", "solid ScN from the Materials Project"]}, "unpaired_electrons": {"-1": 1, "-2": 0}, "capture_of_a_carrier": {"charge_before": -1, "captures": "electron", "zero_phonon_line_eV": 2.55, "relaxation_energy_eV": 0.74, "mean_phonon_energy_meV": 72, "huang_rhys_factor": 10.2, "classical_barrier_to_nonradiative_capture_eV": 1.12, "emission_peak_if_radiative_eV": 1.82, "emission_width_at_300_K_eV": 0.58}}, "bader_charges": {"method": "Bader's partition of r²SCAN's density in our DFT code, on VASP's structures and spins, in units of e. They are usually much smaller than formal charges.", "by_the_cell's_charge": {"−2": {"guest": 0.67, "atom_that_it_replaces": 1.87, "nearest_neighbours": [{"element": "N", "count": 4, "mean_charge": -2.42, "in_the_perfect_crystal": -2.34}]}}}, "second_code": {"method": "Our DFT code repeated the stable states in r²SCAN as single points on VASP's structures and spins, with its own PAW files and its own energies of the elements. It then searched each for a lower electronic state, with the spin free and the atoms held. The structures, the band edges, any change in a larger supercell and any hydrogen-like estimate are taken from the first calculation, so those aren't checked. For a localised carrier only the closed shell at its structure was repeated, since its energy is taken from that.", "levels_above_valence_band": {"(−1/−2)": {"VASP_eV": 2.79, "dft_eV": 2.75, "difference_as_percent_of_the_gap": -0.7}}, "formation_energy_from_the_elements_in_mid_gap": {"VASP_eV": 8.63, "dft_eV": 8.71, "difference_as_percent": 1.0}, "search_by_charge": {"−2": "It found no state more than 0.05 eV lower."}}}, "HSE06": {"method": {"name": "HSE06 supercell at one k-point, with the atoms relaxed from where r²SCAN left them after a search in PBEsol, and from its own state with a further hole, and corrected for its size, with r²SCAN's changes of energy in a larger supercell of 128 atoms", "program": "Our DFT code, after the semilocal runs in VASP 6.6.1, with our own scripts for the search, the relaxations and the size correction", "known_error": "As it's run here, against 18 measured levels of s and p elements on a site (13 in Si or Ge), this method was 0.08 eV off on average, or 9% of the gap (36% at worst), and mostly too high, where guessing mid-gap is 32% off. That passed our mark. The tests of the method as it's run here weren't blind: the calculation, and our rules for which values count, were refined after results on those cases had been seen, though nothing was fitted to them. It usually binds a localised hole less deeply than the study in r²SCAN does."}, "values": {"host_band_gap_eV": 5.35, "stable_charges": [2, 1, 0, -1, -2], "further_charges_may_be_stable": true, "transition_levels": [{"charges": "+2/+1", "above_valence_band_eV": 0.74, "below_conduction_band_eV": 4.61}, {"charges": "+1/0", "above_valence_band_eV": 1.43, "below_conduction_band_eV": 3.91}, {"charges": "0/-1", "above_valence_band_eV": 1.92, "below_conduction_band_eV": 3.42}, {"charges": "-1/-2", "above_valence_band_eV": 2.43, "below_conduction_band_eV": 2.91}], "capture_of_a_carrier": {"charge_before": -1, "captures": "electron", "zero_phonon_line_eV": 2.91, "relaxation_energy_eV": 0.89, "mean_phonon_energy_meV": 72, "huang_rhys_factor": 12.4, "classical_barrier_to_nonradiative_capture_eV": 1.15, "emission_peak_if_radiative_eV": 2.03, "emission_width_at_300_K_eV": 0.63}}}, "DD-RSH-CAM": {"method": {"name": "DD-RSH-CAM supercell at one k-point, with the atoms relaxed from where r²SCAN left them after a search in PBEsol, and corrected for its size, with r²SCAN's changes of energy in a larger supercell of 128 atoms", "program": "Our DFT code, after the semilocal runs in VASP 6.6.1, with our own scripts for the search, the relaxations and the size correction", "known_error": "As it's run here, against 16 measured levels of s and p elements on a site (13 in Si or Ge), this method was 0.10 eV off on average, or 10% of the gap (42% at worst), and mostly too high, where guessing mid-gap is 31% off. That passed our mark. It gave no value for 2 more. The tests of the method as it's run here weren't blind: the calculation, and our rules for which values count, were refined after results on those cases had been seen, though nothing was fitted to them. Localised holes have come out over 1 eV too deep, which for Li in MgO is over 150% of the measured depth."}, "values": {"host_band_gap_eV": 6.0, "stable_charges": [2, 1, 0, -1, -2], "transition_levels": [{"charges": "+2/+1", "above_valence_band_eV": 1.37, "below_conduction_band_eV": 4.64}, {"charges": "+1/0", "above_valence_band_eV": 2.07, "below_conduction_band_eV": 3.94}, {"charges": "0/-1", "above_valence_band_eV": 2.6, "below_conduction_band_eV": 3.4}, {"charges": "-1/-2", "above_valence_band_eV": 3.08, "below_conduction_band_eV": 2.92}], "capture_of_a_carrier": {"charge_before": -1, "captures": "electron", "zero_phonon_line_eV": 2.92, "relaxation_energy_eV": 0.96, "mean_phonon_energy_meV": 72, "huang_rhys_factor": 13.2, "classical_barrier_to_nonradiative_capture_eV": 1.01, "emission_peak_if_radiative_eV": 1.97, "emission_width_at_300_K_eV": 0.66}}}}, "agreement": "The functionals r²SCAN, HSE06 and DD-RSH-CAM agree that this defect can turn negative (an acceptor level), but not on whether it can also turn positive (a donor level): in r²SCAN it is stable at a charge of 0, −1 and −2; in HSE06 and DD-RSH-CAM at +2, +1, 0, −1 and −2. A level counts here however deep it is, and needn't dope the crystal. In r²SCAN a state at a disputed charge isn't counted, so that difference may not be real. Further charges may be stable in r²SCAN and HSE06. Of the levels that can be compared, (+2/+1) differs most: HSE06 and DD-RSH-CAM put it 14% and 23% of the way up their gaps, and differ by 9% of the gap. Levels that aren't settled in r²SCAN are left out of this comparison, and may differ more. These results aren't independent: the hybrids start from r²SCAN's structures and spins, from each other's, or from their own with a further hole, and try no other charge, and r²SCAN takes HSE06's band edges.", "formation_energy_from_the_elements_in_mid_gap": {"about": "The guest comes from its element at 0 K, and any atom that it replaces returns to its own, so no compound limits their chemical potentials. The Fermi level is in the middle of HSE06's gap, and each method has its own lowest charge there. The elements have r²SCAN's structures and magnetic orders in each method, but for weak moments and moves worth under 0.05 eV, and any change that r²SCAN found in a larger supercell is added in each, unless the notes on HSE06 say otherwise. Unless it's noted otherwise, the r²SCAN and rev-vdW-DF2 values are VASP's, shifted by our DFT code's difference from it on single points in r²SCAN. The HSE06 value comes from the same code and supercells as its levels, with no dispersion forces. The rev-vdW-DF2 value comes from single points in VASP on r²SCAN's structures and spins, at each charge within 0.5 eV of the lowest in r²SCAN. HSE06's and rev-vdW-DF2's formation energies haven't been checked against measurements. The charge in mid-gap is −1 in r²SCAN, −2 in HSE06. HSE06's value rests on elemental Sc, and a hybrid is poorly suited to a metal with partly filled d bands.", "r²SCAN": {"program": "VASP, shifted towards our DFT code", "charge": -1, "energy_eV": 8.71}, "HSE06": {"program": "our DFT code", "charge": -2, "energy_eV": 8.95, "by_charge_with_fermi_level_at_valence_band_top_eV": {"+2": 7.77, "+1": 8.51, "0": 9.94, "−1": 11.86, "−2": 14.3}}, "rev-vdW-DF2": {"no_value": "In r²SCAN the state in mid-gap has a localised carrier that this functional isn't expected to hold, so it wasn't run."}, "agreement": {"on_the_sign": "they agree", "spread_eV": 0.24, "spread_as_percent_of_the_mean_size": 3}}, "explaining_quantities": {"about": "These are for the first supercell, and the charges that came out stable, except those whose energy is only an estimate. Each functional relaxes from the last one's structure, and stops once it's predicted to gain under 8 meV more (16 in r²SCAN, after its first step), so distances may be a few hundredths of an Å off its own minimum, or still the last one's. One k-point can split bonds that should be equal, by as much as 6% for a soft centre in a narrow gap, and so a splitting of that size doesn't show a real distortion. A guest's move off its site may be false too. Orbitals are Kohn–Sham ones at the supercell's one k-point, which misses the band edges, and count from that functional's own valence-band top with no correction for the cell's charge, so they aren't transition levels. The nearest atoms needn't all be bonded.", "host_band_edges_on_r²SCAN's_structure_with_the_mean_potentials_aligned": {"r²SCAN": {"valence_band_top_eV": 0.0, "conduction_band_bottom_eV": 4.67}, "HSE06": {"valence_band_top_eV": -0.62, "conduction_band_bottom_eV": 4.72}}, "host_static_permittivity_in_r²SCAN_principal_values": [8.4, 8.5, 10.1], "r²SCAN": {"moments_and_shares": "within VASP's atomic spheres", "nearest_atoms_of_the_replaced_atom_Å": {"N": [2.03, 2.03, 2.04, 2.07]}, "by_charge": {"-1": {"nearest_atoms_Å": {"N": [2.25, 2.33, 2.34, 2.4]}, "guest_off_its_site_Å": 0.26, "largest_move_of_a_host_atom_Å": 0.47, "percent_of_the_trapped_carrier_on_the_guest": 15}, "-2": {"no_atom_moved_in_this_functional": true, "nearest_atoms_Å": {"N": [2.33, 2.33, 2.33, 2.4]}, "guest_off_its_site_Å": 0.22, "largest_move_of_a_host_atom_Å": 0.54, "the_cell's_moment_μB": 0, "highest_filled_orbital": {"eV": 1.32, "percent_on_the_guest": 11}, "lowest_empty_orbital": {"eV": 5.42, "percent_on_the_guest": 0}}}}, "HSE06": {"moments_and_shares": "Hirshfeld's and Voronoi's, in our DFT code", "nearest_atoms_of_the_replaced_atom_Å": {"N": [2.02, 2.02, 2.03, 2.07]}, "by_charge": {"+2": {"nearest_atoms_Å": {"N": [2.31, 2.32, 2.32, 2.36]}, "guest_off_its_site_Å": 0.04, "largest_move_of_a_host_atom_Å": 0.31, "the_cell's_moment_μB": 2, "moment_on_the_guest_μB": 0.13, "highest_filled_orbital": {"eV": -0.13, "percent_on_the_guest": 0}, "lowest_empty_orbital": {"eV": 2.12, "percent_on_the_guest": 7}}, "+1": {"nearest_atoms_Å": {"N": [2.3, 2.31, 2.31, 2.4]}, "guest_off_its_site_Å": 0.06, "largest_move_of_a_host_atom_Å": 0.32, "the_cell's_moment_μB": 3, "moment_on_the_guest_μB": 0.19, "highest_filled_orbital": {"eV": 0.61, "percent_on_the_guest": 4}, "lowest_empty_orbital": {"eV": 2.26, "percent_on_the_guest": 7}}, "0": {"nearest_atoms_Å": {"N": [2.28, 2.29, 2.34, 2.41]}, "guest_off_its_site_Å": 0.22, "largest_move_of_a_host_atom_Å": 0.43, "the_cell's_moment_μB": 2, "moment_on_the_guest_μB": 0.13, "highest_filled_orbital": {"eV": 0.88, "percent_on_the_guest": 5}, "lowest_empty_orbital": {"eV": 2.46, "percent_on_the_guest": 7}}, "-1": {"nearest_atoms_Å": {"N": [2.26, 2.34, 2.34, 2.41]}, "guest_off_its_site_Å": 0.26, "largest_move_of_a_host_atom_Å": 0.47, "the_cell's_moment_μB": 1, "moment_on_the_guest_μB": 0.07, "highest_filled_orbital": {"eV": 1.04, "percent_on_the_guest": 6}, "lowest_empty_orbital": {"eV": 2.8, "percent_on_the_guest": 7}}, "-2": {"nearest_atoms_Å": {"N": [2.33, 2.34, 2.34, 2.39]}, "guest_off_its_site_Å": 0.22, "largest_move_of_a_host_atom_Å": 0.54, "the_cell's_moment_μB": 0, "highest_filled_orbital": {"eV": 1.18, "percent_on_the_guest": 6}, "lowest_empty_orbital": {"eV": 6.22, "percent_on_the_guest": 1}}}}, "DD-RSH-CAM": {"moments_and_shares": "Hirshfeld's and Voronoi's, in our DFT code", "nearest_atoms_of_the_replaced_atom_Å": {"N": [2.02, 2.02, 2.03, 2.07]}, "by_charge": {"+2": {"nearest_atoms_Å": {"N": [2.31, 2.31, 2.31, 2.35]}, "guest_off_its_site_Å": 0.04, "largest_move_of_a_host_atom_Å": 0.3, "the_cell's_moment_μB": 2, "moment_on_the_guest_μB": 0.13, "highest_filled_orbital": {"eV": -0.16, "percent_on_the_guest": 0}, "lowest_empty_orbital": {"eV": 3.29, "percent_on_the_guest": 8}}, "+1": {"nearest_atoms_Å": {"N": [2.3, 2.3, 2.3, 2.41]}, "guest_off_its_site_Å": 0.06, "largest_move_of_a_host_atom_Å": 0.31, "the_cell's_moment_μB": 3, "moment_on_the_guest_μB": 0.19, "highest_filled_orbital": {"eV": 0.66, "percent_on_the_guest": 4}, "lowest_empty_orbital": {"eV": 3.4, "percent_on_the_guest": 8}}, "0": {"nearest_atoms_Å": {"N": [2.27, 2.27, 2.34, 2.4]}, "guest_off_its_site_Å": 0.19, "largest_move_of_a_host_atom_Å": 0.34, "the_cell's_moment_μB": 2, "moment_on_the_guest_μB": 0.13, "highest_filled_orbital": {"eV": 0.95, "percent_on_the_guest": 5}, "lowest_empty_orbital": {"eV": 3.7, "percent_on_the_guest": 8}}, "-1": {"nearest_atoms_Å": {"N": [2.26, 2.34, 2.34, 2.41]}, "guest_off_its_site_Å": 0.25, "largest_move_of_a_host_atom_Å": 0.47, "the_cell's_moment_μB": 1, "moment_on_the_guest_μB": 0.07, "highest_filled_orbital": {"eV": 1.05, "percent_on_the_guest": 5}, "lowest_empty_orbital": {"eV": 4.08, "percent_on_the_guest": 7}}, "-2": {"nearest_atoms_Å": {"N": [2.34, 2.34, 2.34, 2.39]}, "guest_off_its_site_Å": 0.22, "largest_move_of_a_host_atom_Å": 0.54, "the_cell's_moment_μB": 0, "highest_filled_orbital": {"eV": 1.17, "percent_on_the_guest": 6}, "lowest_empty_orbital": {"eV": 7.0, "percent_on_the_guest": 1}}}}}, "structure": {"host": {"relaxed_in": "r²SCAN", "relaxed_by": "our DFT code", "cell": {"a": 10.037, "b": 6.322, "c": 7.426, "beta": 132.42}, "sites": [["Sc", "2a", 0, 0, 0], ["Al", "2a", 0.0914, 0, 0.6677], ["Al", "2a", 0.5068, 0, 0.0055], ["Al", "2a", 0.5827, 0, 0.6645], ["Al", "4b", 0.2545, 0.253, 0.5017], ["Al", "4b", 0.3413, 0.2476, 0.1728], ["N", "2a", 0.2063, 0, 1.0004], ["N", "2a", 0.2828, 0, 0.6684], ["N", "2a", 0.7005, 0, 0.0034], ["N", "2a", 0.7621, 0, 0.6476], ["N", "4b", 0.0329, 0.2643, 0.1804], ["N", "4b", 0.4455, 0.2523, 0.5034]], "starting_structure": "an ordered model of a disordered alloy, made by putting other elements into a structure from the Materials Project or the Crystallography Open Database and relaxing it with the learned potential PET-OMat"}, "defect_in_r²SCAN": {"supercell_vectors_Å": [[-5.012, 6.322, 5.48], [5.012, 6.322, -5.48], [-5.026, 6.322, -5.484]], "the_16_nearest_atoms_from_the_guest_by_charge_Å": {"-1": [["N", -0.94, 0.0, -2.05], ["N", -0.8, 1.78, 1.28], ["N", -0.8, -1.78, 1.28], ["N", 2.39, 0.0, 0.2], ["Al", 2.52, 0.0, -1.64], ["Al", -0.12, -1.61, -2.57], ["Al", -0.12, 1.61, -2.57], ["Al", 2.46, 1.57, 1.17], ["Al", 2.46, -1.57, 1.17], ["Al", -0.14, -3.14, 0.27], ["Al", -0.14, 3.14, 0.27], ["Al", -2.81, 0.0, -1.63], ["Al", -2.6, 1.57, 1.15], ["Al", -2.6, -1.57, 1.15], ["N", -3.25, 0.0, 0.22], ["Al", -0.13, 1.6, 2.94]], "-2": [["N", -0.89, -1.83, 1.14], ["N", -0.89, 1.83, 1.14], ["N", -0.97, 0.0, -2.12], ["N", 2.4, 0.0, 0.04], ["Al", 2.45, 0.0, -1.81], ["Al", 2.42, 1.58, 1.01], ["Al", 2.42, -1.58, 1.01], ["Al", -0.21, -1.54, -2.71], ["Al", -0.21, 1.54, -2.71], ["Al", -0.21, -3.14, 0.1], ["Al", -0.21, 3.15, 0.11], ["Al", -0.2, -1.62, 2.79], ["Al", -0.2, 1.62, 2.79], ["Al", -2.68, -1.57, 0.99], ["Al", -2.68, 1.58, 0.99], ["Al", -2.75, 0.0, -1.79]]}}}, "notes": {"on all the methods": ["Charges from +2 to −2 were calculated, in a supercell of 64 atoms whose images lie 9.8 Å apart. There, at one mean-value k-point, away from Γ, VASP relaxed 59 defect structures with PBEsol, and then, with r²SCAN, the best at each charge that the defect held. A relaxation stops, often at its first step in the second functional, once it is predicted to gain under 4 meV more in the first or 8 meV in the second (16 after its first step), and that gain is counted. One that runs out of steps may have up to 50 meV left. The size correction (after Kumagai and Oba) uses a static permittivity of 8.4 to 10.1 by axis. Of the structures in PBEsol, 28 began from random distortions, at charges of +2, +1, 0, −1 and −2. Where PBEsol left other forms near the best there, the lowest few were relaxed in r²SCAN too. Last, one in PBEsol began from the best structure of a nearby charge. That stage found no clearly lower state that is counted.", "Only the nearest neighbours are listed, so longer bonds may be left out.", "Every value leaves out spin–orbit coupling, which in r²SCAN hardly changes the host's gap.", "The host was relaxed with its symmetry kept. On a coarser k-mesh that both codes took, VASP's gap with the supercell's PAW files differs from our DFT code's in HSE06 by −0.011 eV (−0.2%), and in DD-RSH-CAM by −0.051 eV (−0.8%). The conduction-band bottom is set by our DFT code's gap, so depths below it from VASP's cells would change by as much against VASP's own.", "DD-RSH-CAM's share of exact exchange comes from the electronic permittivity in r²SCAN, and wasn't made self-consistent. Fitted to the screening in the random-phase approximation on r²SCAN's bands, its inverse range is 1.42 Å⁻¹.", "The search can still miss a lower structure. In 91 settled defects of a random sample, twelve further random starting structures at each charge that they held lowered the least energy at some Fermi level by over 0.1 eV in 11, in r²SCAN's first supercell. The median of those falls was 0.4 eV (17% of the gap), and the largest 1.9 eV. Counting unstable charges too, 27 of 424 states fell by over 0.1 eV. This record's values include no such further random structures.", "To scale any error here, 0.1 eV is 1.9% of this crystal's gap in HSE06. The tests and other runs of ours that the methods' notes cite mostly used earlier builds of the programs."], "on r²SCAN": ["Aligned by the mean electrostatic potential, HSE06's valence-band top lies 0.62 eV below r²SCAN's, and its conduction-band bottom 0.05 eV above r²SCAN's, whose gap is 4.67 eV with the supercell's settings. Unless it is said below, a deep level stays put while those edges move, so its depth changes by that edge's shift.", "With r²SCAN, VASP also relaxed the states that are stable or nearly so in a larger supercell, of 128 atoms whose images lie 11.9 Å apart, and corrected them likewise. That changed their energies by +0.02 eV at −1, +0.03 eV at −1 with the hole trapped and −0.01 eV at −2. The results include those changes, while the structures and the relaxation that follows a capture are the first cell's. Any other charge takes the change of the nearest one that was repeated without a trapped carrier. Counting from the valence-band top, the first cell alone gave (0/−1) not settled; (−1/−2) at 2.84 eV.", "The level (0/−1) isn't given: a further hole may well be held like the one before it, but this method can't show how deeply. At the level (−1/−2) the hole is localised on a single N (one with 3 Al and 1 K neighbours). Its energy is taken from the orbital that it empties, in the distorted cell with that orbital filled, since r²SCAN would spread it out, and moves with the valence-band top from r²SCAN to HSE06. It isn't known whether the defect can turn positive.", "At a charge of −2, it has 4 N at 2.33 to 2.40 Å, where Sc had 4 N at 2.02 to 2.07 Å. At a charge of −1 the defect has the localised hole. 63% of its orbital is on one N, with 15% on one K nearby. The N's 3 bonds to Al, of 1.81 Å, lengthen by between 0.07 and 0.10 Å, and its bond to K, of 2.33 Å, shortens by 0.08 Å.", "These energies put the crystal 84 meV per atom above its competing phases of other formulas, so it is taken as level with them, which narrows the chemical potentials' range or fixes them.", "At a charge of −1 the defect can capture an electron from the conduction-band bottom, which frees 2.55 eV. The atoms then move, by 1.5 amu^½ Å in mass-weighted distance, and give 0.74 eV to phonons, so the emission peaks at 1.82 eV. Of that relaxation, 0.22 eV is the correction for the cell's size, mostly for the ions' polarisation beyond it. The motion and its forces are only those within the cell. By the forces that set off that motion, the phonons' mean energy is 72 meV, and so the Huang–Rhys factor is 10. That makes the band 0.54 eV wide at half its height in the cold, and 0.58 eV at 300 K. The two states' parabolas cross 1.1 eV up, which is the classical barrier to capture without light. Any error in HSE06's gap passes into these energies. Stiff modes rule the phonons' mean energy, so the Huang–Rhys factor is a lower bound. In our tests of an earlier version of this method in GaN, emission peaks were 0.15 to 0.9 eV too low, or 4 to 26% of its gap.", "These further numbers aren't settled. States at a charge of +2, +1 and 0 aren't counted, since this method can't put a further, loosely held hole on the same footing as the trapped first one. If they are counted, then by r²SCAN's own states, at +2, +1, 0, −1 and −2, without the trapped one, (+2/+1) lies 0.96 eV above the valence-band top, (+1/0) lies 1.66 eV above the valence-band top and (0/−1) lies 2.04 eV above the valence-band top.", "By this method a hole also traps itself in the perfect crystal, by 0.40 eV, so no more than the rest of its depth binds it to the defect.", "These numbers aren't settled, and are only for information. With the Fermi level at the valence-band top, the formation energy came out at 7.85 eV or less at a charge of 0. A bound isn't a run's energy, but that of the next charge with a weakly bound carrier added.", "N₂ is taken as no richer than at 1000 K and 1 bar, and all else is at 0 K. No growth is in equilibrium with so unstable a crystal. ", "The supercell's shape and volume were held, and the strain around this K reaches its images, so the formation energies may be too high or too low.", "HSE06 often makes so wide a gap too narrow, by a few tenths of an eV or, in the widest, by over 2 eV, so levels may lie further from one edge or both than is given, and one just inside the true gap may be missed. The edges' error also passes into the formation energies of charged states, and of those with a shallow or localised carrier.", "The chemical potentials rest on energies at 0 K in r²SCAN, by our DFT code, of the elements, the host and any competing phases, each relaxed within its symmetry and searched for lower magnetic states in small cells. Those phases were picked from lists of known and predicted crystals by earlier calculations and learned potentials' estimates, so one may have been missed. Unmeasured cells that seem to be only the host with a little of the guest weren't counted."], "on HSE06": ["Our DFT code then relaxed the perfect cell and seven of the defect's structures in HSE06, on the same lattice. The perfect cell's atoms moved by up to 0.01 Å, which gained 0.01 eV, and the defect's structures were given the same moves beforehand. The valence-band top and the gap of 5.35 eV are HSE06's by our DFT code for the crystal's own cell, whose atoms were relaxed likewise, but on a k-mesh and with its symmetry kept. That hardly changed the gap.", "At each structure's end our DFT code searched for a lower electronic state, with the net spin free. The atoms were held in that search, so it can miss a state that is lower only once they have moved. For the states that count it found none more than 0.03 eV lower.", "At a charge of 0 the defect was also relaxed from this hybrid's state at a charge of −1, with a further hole put on another N nearby, which gave the state that counts, whose gain on relaxing is from there. It takes the larger supercell's change at −1, whatever is said of its own charge.", "With r²SCAN, VASP also relaxed the states that are stable or nearly so in a larger supercell, of 128 atoms whose images lie 11.9 Å apart, and corrected them likewise. That changed their energies by +0.03 eV at −1 and −0.01 eV at −2. HSE06 wasn't run in that cell, and its energies at those charges are given the same changes. Any other charge takes the change of the nearest one that was repeated without a trapped carrier. Where its own hole is spread and not trapped, that state takes the change of the one without it.", "As the Fermi level rises through the gap, the defect's charge goes from +2 to +1, then 0, then −1, then −2. (+2/+1) lies 0.74 eV above the valence-band top and 4.61 eV below the conduction-band bottom. (+1/0) lies 1.43 eV above the valence-band top and 3.91 eV below the conduction-band bottom. (0/−1) lies 1.92 eV above the valence-band top and 3.42 eV below the conduction-band bottom. (−1/−2) lies 2.43 eV above the valence-band top and 2.91 eV below the conduction-band bottom.", "Counting from the valence-band top, the study from r²SCAN's energies, in the same gap, has (0/−1) not settled; (−1/−2) at 2.79 eV. That study's energy at a charge of −1 isn't plain r²SCAN's, whose self-interaction tends to spread a carrier. The trapped hole's energy is taken from its orbital, as calculated in the same structure without that carrier.", "At a charge of −2, it has 4 N at 2.33 to 2.39 Å, where Sc had 4 N at 2.02 to 2.06 Å. At a charge of −1, with one unpaired electron and 69% of the atoms' spin on one N, it has 4 N at 2.26 to 2.41 Å, where Sc had 4 N at 2.02 to 2.06 Å, and lies 0.3 Å off the site. At a charge of 0, with two unpaired electrons and 69% of the atoms' spin on two N, it has 4 N at 2.28 to 2.41 Å, where Sc had 4 N at 2.02 to 2.06 Å. At a charge of +1, with three unpaired electrons and 69% of the atoms' spin on three N, it has 4 N at 2.30 to 2.40 Å, where Sc had 4 N at 2.02 to 2.06 Å. At a charge of +2, with two unpaired electrons and 72% of the atoms' spin on four N, it has 4 N at 2.31 to 2.36 Å, where Sc had 4 N at 2.02 to 2.06 Å.", "The defect's own relaxation in HSE06 gained 0.01 eV at +2, 0.02 eV at +1, 0.72 eV at 0, 0.02 eV at −1 and 0.00 eV at −2. With self-interaction taken out, the study in r²SCAN traps a hole 2.79 eV from the valence-band top, at a charge of −1. Methods can differ by half an eV or more on such a carrier, even on one structure.", "At a charge of −1 the defect can capture an electron from the conduction-band bottom, which frees 2.91 eV. The atoms then move, by 1.7 amu^½ Å in mass-weighted distance, and give 0.89 eV to phonons, so the emission peaks at 2.03 eV. Of that relaxation, 0.24 eV is the correction for the cell's size, mostly for the ions' polarisation beyond it. The motion and its forces are only those within the cell. By the forces that set off that motion, the phonons' mean energy is 72 meV, and so the Huang–Rhys factor is 12. That makes the band 0.59 eV wide at half its height in the cold, and 0.63 eV at 300 K. The two states' parabolas cross 1.2 eV up, which is the classical barrier to capture without light. Any error in HSE06's gap passes into these energies. Stiff modes rule the phonons' mean energy, so the Huang–Rhys factor is a lower bound. This hybrid's light, as it's calculated here, wasn't checked against measurement.", "HSE06 often makes so wide a gap too narrow, by a few tenths of an eV or, in the widest, by over 2 eV, so levels may lie further from one edge or both than is given, and one just inside the true gap may be missed.", "The search can miss holes that are trapped on separate anions, and the hybrid was given a further start for them only where its notes say so, on one choice of atoms. So a state with several holes may lie lower than any here, by some tenths of an eV or more, which would move or add levels on the valence band's side.", "A further hole began with its spin parallel to the others. "], "on DD-RSH-CAM": ["Our DFT code then relaxed the perfect cell and six of the defect's structures in DD-RSH-CAM, on the same lattice. The perfect cell's atoms moved by up to 0.01 Å, which gained 0.01 eV, and the defect's structures were given the same moves beforehand. The valence-band top and the gap of 6.00 eV are DD-RSH-CAM's by our DFT code for the crystal's own cell, whose atoms were relaxed likewise, but on a k-mesh and with its symmetry kept. That hardly changed the gap. DD-RSH-CAM's share of exact exchange falls from 100% at short range to 22% at long range, which is the inverse of the crystal's electronic permittivity, and is half way between at 0.3 Å.", "At each structure's end our DFT code searched for a lower electronic state, with the net spin free. The atoms were held in that search, so it can miss a state that is lower only once they have moved. For the states that count it found none more than 0.03 eV lower.", "With r²SCAN, VASP also relaxed the states that are stable or nearly so in a larger supercell, of 128 atoms whose images lie 11.9 Å apart, and corrected them likewise. That changed their energies by +0.03 eV at −1 and −0.01 eV at −2. DD-RSH-CAM wasn't run in that cell, and its energies at those charges are given the same changes. Any other charge takes the change of the nearest one that was repeated without a trapped carrier. Where its own hole is spread and not trapped, that state takes the change of the one without it.", "As the Fermi level rises through the gap, the defect's charge goes from +2 to +1, then 0, then −1, then −2. (+2/+1) lies 1.37 eV above the valence-band top and 4.64 eV below the conduction-band bottom. (+1/0) lies 2.07 eV above the valence-band top and 3.94 eV below the conduction-band bottom. (0/−1) lies 2.60 eV above the valence-band top and 3.40 eV below the conduction-band bottom. (−1/−2) lies 3.08 eV above the valence-band top and 2.92 eV below the conduction-band bottom.", "Counting from the valence-band top, the study from r²SCAN's energies, in HSE06's gap of 5.3 eV, has (0/−1) not settled; (−1/−2) at 2.79 eV. That puts (−1/−2) 2.55 eV below HSE06's conduction-band bottom. That study's energy at a charge of −1 isn't plain r²SCAN's, whose self-interaction tends to spread a carrier. The trapped hole's energy is taken from its orbital, as calculated in the same structure without that carrier.", "At a charge of −2, it has 4 N at 2.34 to 2.39 Å, where Sc had 4 N at 2.02 to 2.06 Å. At a charge of −1, with one unpaired electron and 72% of the atoms' spin on one N, it has 4 N at 2.26 to 2.41 Å, where Sc had 4 N at 2.02 to 2.06 Å, and lies 0.3 Å off the site. At a charge of 0, with two unpaired electrons and 72% of the atoms' spin on two N, it has 4 N at 2.27 to 2.40 Å, where Sc had 4 N at 2.02 to 2.06 Å. At a charge of +1, with three unpaired electrons and 72% of the atoms' spin on three N, it has 4 N at 2.30 to 2.41 Å, where Sc had 4 N at 2.02 to 2.06 Å. At a charge of +2, with two unpaired electrons and 75% of the atoms' spin on four N, it has 4 N at 2.31 to 2.35 Å, where Sc had 4 N at 2.02 to 2.06 Å.", "The defect's own relaxation in DD-RSH-CAM gained 0.02 eV at +2, 0.03 eV at +1, 0.33 eV at 0, 0.02 eV at −1 and 0.01 eV at −2. With self-interaction taken out, the study in r²SCAN traps a hole 2.79 eV from the valence-band top, at a charge of −1. Methods can differ by half an eV or more on such a carrier, even on one structure.", "At a charge of −1 the defect can capture an electron from the conduction-band bottom, which frees 2.92 eV. The atoms then move, by 1.7 amu^½ Å in mass-weighted distance, and give 0.96 eV to phonons, so the emission peaks at 1.97 eV. Of that relaxation, 0.26 eV is the correction for the cell's size, mostly for the ions' polarisation beyond it. The motion and its forces are only those within the cell. By the forces that set off that motion, the phonons' mean energy is 72 meV, and so the Huang–Rhys factor is 13. That makes the band 0.62 eV wide at half its height in the cold, and 0.66 eV at 300 K. The two states' parabolas cross 1.0 eV up, which is the classical barrier to capture without light. Any error in DD-RSH-CAM's gap passes into these energies. Stiff modes rule the phonons' mean energy, so the Huang–Rhys factor is a lower bound. This hybrid's light, as it's calculated here, wasn't checked against measurement.", "The search can miss holes that are trapped on separate anions, and the hybrid was given a further start for them only where its notes say so, on one choice of atoms. So a state with several holes may lie lower than any here, by some tenths of an eV or more, which would move or add levels on the valence band's side."]}, "run_times": ["HSE06 single point, with a search for lower states, in our DFT code, 2 runs (64 atoms): 50 to 113 s each on 8 vCPUs (AMD EPYC).", "HSE06 relaxation, with a search for lower states, in our DFT code, 8 runs (64 atoms): 65 to 1,716 s each on 8 vCPUs (AMD EPYC, Intel Xeon).", "HSE06 band edges of the host in our DFT code (16 atoms): 15 s on 16 vCPUs (AMD EPYC).", "HSE06 relaxation of the host's own cell in our DFT code (16 atoms): 73 s on 8 vCPUs (Intel Xeon).", "HSE06 band edges of the host in our DFT code (16 atoms): 43 s on 8 vCPUs (AMD EPYC).", "DD-RSH-CAM single point, with a search for lower states, in our DFT code, 2 runs (64 atoms): 110 to 198 s each on 8 vCPUs (AMD EPYC).", "DD-RSH-CAM relaxation, with a search for lower states, in our DFT code, 7 runs (64 atoms): 95 to 974 s each on 8 vCPUs (AMD EPYC, Intel Xeon).", "DD-RSH-CAM band edges of the host in our DFT code (16 atoms): 23 s on 16 vCPUs (AMD EPYC).", "DD-RSH-CAM relaxation of the host's own cell in our DFT code (16 atoms): 127 s on 8 vCPUs (Intel Xeon).", "DD-RSH-CAM band edges of the host in our DFT code (16 atoms): 192 s on 8 vCPUs (Intel Xeon).", "HSE06 single point of a reference in our DFT code, 2 runs (1 to 2 atoms): 30 to 32 s each on 8 vCPUs (AMD EPYC).", "r²SCAN single point, with a search for lower states, in our DFT code, 3 runs (64 atoms): 20 to 86 s each on 8 vCPUs (AMD EPYC, Intel Xeon).", "r²SCAN single point of a reference in our DFT code, 2 runs (1 to 2 atoms): 5 to 8 s each on 8 vCPUs (AMD EPYC)."]}